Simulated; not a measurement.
{"formula": "ZrTiPd6", "space_group": "P4/mmm", "property": "Bader charges", "method": {"name": "r²SCAN, with Bader's analysis of the density", "program": "our DFT code", "known_error": "In our tests on over 100 crystals, our DFT code's and VASP's mean charges of an element differed by 0.01 e in the median, and by about 0.3 e at most, in perchlorates, where our DFT code's match a calculation with all the electrons."}, "notes": ["Sites are numbered by element in the order of the structure's list, and are given only where an element's atoms differ by 0.05 e or more.", "A Bader charge is not an oxidation state: in a salt it's usually smaller, and in an alloy it also counts how the atoms share the space.", "Our own script averages the atoms' charges, and gives any maximum of the density on a bond between two like atoms of a non-metal or metalloid to those atoms.", "Electrons between the atoms, as in an electride, count as an atom's unless the density has a maximum there."], "caution": "The crystal's structure or ground state is in some doubt; see the notes after the results.", "structure": {"cell": {"a": 3.949, "c": 7.887}, "sites": [["Zr", "1a", 0, 0, 0], ["Ti", "1b", 0, 0, 0.5], ["Pd", "1c", 0.5, 0.5, 0], ["Pd", "1d", 0.5, 0.5, 0.5], ["Pd", "4i", 0, 0.5, 0.2565]], "relaxed_in": "r²SCAN", "starting_structure": "a calculated one from the Alexandria database"}, "values": {"mean_charges_e": {"Zr": 1.81, "Ti": 1.56, "Pd": -0.56}, "charges_of_unlike_sites_e": {"Pd1": -0.61, "Pd2": -0.51, "Pd3": -0.56}, "mean_basin_volumes_Å3": {"Zr": 12.3, "Ti": 9.8, "Pd": 16.8}}, "ground_state": {"method": "r²SCAN", "program": "our DFT code", "energy_above_hull_meV_per_atom": 17, "magnetic_order": "antiferromagnetic", "kind_of_order_is_decided_in_this_method": false}, "notes_on_the_results": {"notes": ["The remaining notes are on the crystal's structure and ground state.", "The magnetic order is undecided, since the lowest states are too close to rank with confidence. DFT often gives a metal weak moments that the real one lacks, so this one's may not be real."]}, "run_times": {"this_property": ["Our DFT code, r²SCAN single point with Bader charges (16 atoms, 400 k-points, spin-polarised): 59 s on 16 vCPUs (AMD EPYC)."]}}